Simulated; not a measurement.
{"property": "migration barrier of a dopant or an impurity", "host": "GaAs", "host_structure": "zinc-blende", "guest": "Si", "defect": "interstitial Si", "charge": 2, "unpaired_electrons": 0, "choice_of_charge": "A rough first look in r²SCAN tried the charges +4, +2 and 0. This one was taken as the lowest of those over part of the gap. It needn't be the stable one at a given Fermi level.", "definition": "The highest point of the lowest path that was found on which the guest can travel without end in at least one direction, counted from the defect's lowest form (a form is a relaxed local minimum), at a fixed charge and spin. As for diffusion in equilibrium, the path needn't pass through that form, though a guest that starts there has to get out of it first. The guest may take a host atom's site while that atom stays beside it (within 3.3 Å for the lowest form, unless the path has a lower one, and about 4.7 Å on the way, or 0.3 Å more in the larger cell). It leaves out the energy to form the defect, and any trapping at others.", "method": "Plane-wave PAW DFT in our DFT code, on the host's r²SCAN lattice, with the supercell fixed and all atoms free. Forms were relaxed from many starts and joined by climbing-image elastic bands, in r²SCAN at 420 eV, in 64 sites with 2×2×2 k-points. The search then went on from its low forms and hops in 216 sites with one mean-value k-point. In all it took 117 relaxations and 84 bands in r²SCAN. r²SCAN's barrier is from single points on the deciding structures, at 520 eV with 2×2×2 k-points. HSE06's adds to each of those the change from r²SCAN to HSE06 in the 64-site cell, where both relaxed the forms and the bands. HSE06 had no search of its own. The barrier has no spin polarisation. Single points at 420 eV, with the searches' k-points, then tested the lowest form and the highest saddle against r²SCAN's triplet and, if that lay under 2.5 eV above, against a start with opposite spins. Warnings about magnetism can come from those. A charged cell has a uniform background, and no correction, which would nearly cancel in a barrier. There is no zero-point, thermal, spin–orbit or added dispersion term.", "known_errors": "Against measured barriers of interstitials, r²SCAN missed 13 in covalent semiconductors, mostly silicon, by 0.11 eV on average (at worst 0.75 too low); 5 of H, Li and He in TiO₂, SnO₂ and In₂O₃ by 0.42 eV on average (at worst 1.15 too low); and 10 loosely measured ones, most in nitrides, by 0.43 eV on average (at worst 1.15 too low). HSE06 did about as well. None was of a halogen or in HfO₂, ZrO₂ or Al₂O₃, and a measured barrier can include trapping or be along a harder direction. The search can miss a lower form or path. A second one, with other random starts and twice the effort, moved 3 of 97 barriers by over 0.1 eV. VASP, on the same structures, came within 0.02 eV of 18 r²SCAN barriers of closed-shell defects in hosts with a gap, on average, and 0.11 at worst.", "migration_barrier_eV": {"r2SCAN": 1.01, "HSE06": 1.08}, "r2SCAN_barrier_is_for_travel": "in all three dimensions", "directions": {"about": "These are r²SCAN's as relaxed, and those by extent count from form A. Directions and planes are in the conventional cell, and stand for their equivalents, which together may span more dimensions than one path does. All but the lowest had a lighter search, and so are upper bounds.", "r2SCAN_barriers_by_extent_of_travel_eV": {"in all three dimensions": 1.07}, "if_it_never_rests_on_a_host_site": {"r2SCAN_barrier_eV": 1.12, "from_a_form_whose_r2SCAN_energy_is_eV": 0.19, "which_is": "Si between the sites. Nearest to the guest are 4 As at 2.50 to 2.51 Å and 6 Ga at 2.97 to 2.98 Å."}}, "path": {"about": "Structures and energies here are r²SCAN's as relaxed, before the final single points, and energies count from form A. A letter stands for all of a form's copies by symmetry, and a hop may be taken either way. Up to five of the lowest forms are listed, with those on the path. Other atoms than those named may lie well off their sites.", "forms": {"A": {"r2SCAN_energy_eV": 0.0, "is": "Si on a site of Ga, with a displaced Ga atom 2.6 Å from it. Nearest to the guest are 4 As at 2.43 to 2.45 Å and 1 Ga at 2.59 Å."}, "B": {"r2SCAN_energy_eV": 0.19, "is": "Si between the sites. Nearest to the guest are 4 As at 2.50 to 2.51 Å and 6 Ga at 2.97 to 2.98 Å."}, "C": {"r2SCAN_energy_eV": 0.21, "is": "Si between the sites. Nearest to the guest are 4 Ga at 2.64 to 2.66 Å and 6 As at 2.83 to 2.87 Å."}, "D": {"r2SCAN_energy_eV": 0.28, "is": "Si on a site of Ga, with a displaced Ga atom 3.0 Å from it. Nearest to the guest are 4 As at 2.38 to 2.47 Å."}, "E": {"r2SCAN_energy_eV": 0.6, "is": "Si 0.7 Å from a site of Ga, with a displaced Ga atom 2.2 Å from it. Nearest to the guest are 1 Ga at 2.25 Å and 3 As at 2.37 Å."}}, "hops": [{"hop": 1, "between": ["E", "A"], "largest_moves": "Ga by 2.6 Å, As by 1.4 Å and Si by 0.7 Å", "r2SCAN_energies_along_it_eV": [0.6, 0.67, 0.86, 1.0, 1.07, 0.83, 0.14, 0.0], "is_the_highest": true}, {"hop": 2, "between": ["C", "E"], "largest_moves": "Si by 1.8 Å, Ga by 1.4 Å and As by 1.2 Å", "r2SCAN_energies_along_it_eV": [0.21, 0.26, 0.6, 0.87, 0.69, 0.6]}], "a_sequence_of_hops_that_repeats": [1, 2, 2, 1], "at_the_highest_saddle": "Nearest to the guest are 1 Ga at 2.36 Å and 3 As at 2.36 to 2.41 Å."}, "r2SCAN_as_relaxed_by_sites_in_the_supercell_eV": {"64": 1.06, "216": 1.07, "64, for the larger cell's form and saddle": 1.06}, "structures": {"about": "The cells are the host's r²SCAN ones. The atoms are those within 4.5 Å of the guest, in Å from it, as r²SCAN relaxed them. The saddle needn't lie beside the lowest form.", "space_group": "F-43m (216)", "conventional_cell_ang": [[5.667, 0.0, 0.0], [0.0, 5.667, 0.0], [0.0, 0.0, 5.667]], "supercell_ang": [[0.0, 0.0, 17.001], [17.001, 0.0, 0.0], [0.0, 17.001, 0.0]], "lowest_form": ["Si 0.00 0.00 0.00", "As -1.40 -1.40 -1.40", "As 1.37 1.37 -1.49", "As 1.37 -1.49 1.37", "As -1.49 1.37 1.37", "Ga 1.49 1.49 1.50", "Ga 0.00 -2.86 -2.86", "Ga -2.86 0.00 -2.86", "Ga -2.86 -2.86 0.00", "Ga 2.83 -2.90 -0.07", "Ga -2.90 2.83 -0.07", "Ga -0.07 2.83 -2.90", "Ga 2.83 -0.07 -2.90", "Ga -2.90 -0.07 2.83", "Ga -0.08 -2.90 2.83", "Ga 2.92 2.92 -0.16", "Ga -0.16 2.92 2.92", "Ga 2.92 -0.16 2.92"], "highest_saddle": ["Si 0.00 0.00 0.00", "Ga 1.67 1.67 0.06", "As 1.54 -1.44 1.07", "As -1.44 1.54 1.07", "As -1.12 -1.12 -1.81", "As 1.94 1.94 -2.33", "Ga -2.62 -2.62 -0.45", "Ga 0.09 -2.81 2.47", "Ga -2.81 0.09 2.47", "Ga 2.98 0.13 2.38", "Ga 0.13 2.98 2.38", "Ga 3.01 -2.69 -0.54", "Ga -2.69 3.01 -0.54", "As -1.27 -1.27 3.80", "Ga -2.60 0.26 -3.31", "Ga 0.26 -2.60 -3.31", "As 1.58 1.58 3.77", "As -4.11 -1.26 0.93", "As -1.26 -4.11 0.93"]}, "warnings_in_any_run_including_those_set_aside": {"cutoff_below_recommended": "The cutoff of 420 eV is below the recommended 500 eV.", "neb_end_point": "The last end point has a residual force of 0.0501 eV/Å, so the barrier from this end point is underestimated.", "lost_moment": "An atom or the cell lost its initial magnetic moment."}, "run_times": ["a first look at one charge, with several r²SCAN relaxations side by side, in our DFT code (65 atoms): 967 s on 16 vCPUs (AMD EPYC).", "a stretch of the search, which is many r²SCAN relaxations and elastic bands, in our DFT code, 8 runs (65 atoms): 565 to 6,973 s each on 16 vCPUs (AMD EPYC).", "r²SCAN single point, in our DFT code, 2 runs (65 atoms): 70 to 87 s each on 16 vCPUs (AMD EPYC).", "a stretch of the search, which is many r²SCAN relaxations and elastic bands, in our DFT code, 2 runs (217 atoms): 5,359 to 6,944 s each on 32 vCPUs (AMD EPYC).", "r²SCAN single point, at the higher cutoff and on the finer mesh, in our DFT code, 4 runs (217 atoms): 555 to 595 s each on 16 vCPUs (AMD EPYC).", "relaxations in r²SCAN and then in HSE06, in our DFT code, 2 runs (65 atoms): 345 to 354 s each on 16 vCPUs (AMD EPYC).", "elastic bands in r²SCAN and then in HSE06, with their ends' relaxations, in our DFT code, 2 runs (65 atoms): 1,440 to 1,981 s each on 16 vCPUs (AMD EPYC).", "HSE06 single point, in our DFT code (65 atoms): 275 s on 16 vCPUs (AMD EPYC).", "r²SCAN single points that test a closed shell against spin-polarised states, in our DFT code (217 atoms): 740 s on 32 vCPUs (AMD EPYC).", "r²SCAN and HSE06 single points that test a closed shell against spin-polarised states, in our DFT code, 2 runs (65 atoms): 1,684 to 1,861 s each on 16 vCPUs (AMD EPYC)."]}